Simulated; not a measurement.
{"formula": "Cs3AuS", "space_group": "Pnma", "property": "relaxed structure and formation energy", "method": {"name": "r²SCAN+rVV10", "program": "our DFT code"}, "notes": ["The values with spin–orbit coupling rest on a further run, with no atom moved. All the others leave it out. In our tests on six compounds, our DFT code and VASP differed by 0.01 eV per atom on average in the coupling's effect on the formation energy.", "The hull is built from a list of measured and predicted phases of these elements, in the same method. Most of those were relaxed by a learned potential and then loosely by DFT, which in a few left the potential's cell as it was.", "In our tests the cohesive energies of 22 transition metals missed by 0.4 eV per atom on average, and a compound carries its elements' errors in proportion.", "A label such as Cs1 counts that element's sites, in the structure's order.", "The formation energy is relative to bcc Cs, fcc Au and orthorhombic S₈.", "Our list of phases has no other structure of this formula, so none was compared.", "The gap in r²SCAN+rVV10 is typically 20 to 30% too narrow, by our tests."], "structure": {"cell": {"a": 8.674, "b": 5.271, "c": 18.425}, "sites": [["Cs", "4c", 0.0097, 0.25, 0.1007], ["Cs", "4c", 0.1506, 0.25, 0.7185], ["Cs", "4c", 0.3629, 0.25, 0.9517], ["Au", "4c", 0.1311, 0.25, 0.3025], ["S", "4c", 0.2695, 0.25, 0.5514]], "relaxed_in": "r²SCAN+rVV10", "before_relaxation": {"source": "a calculated one from the Alexandria database", "space_group": "Pnma", "cell": {"a": 9.224, "b": 5.231, "c": 19.75}, "sites": [["Cs", "4c", 0.016, 0.25, 0.0922], ["Cs", "4c", 0.1585, 0.25, 0.7049], ["Cs", "4c", 0.3688, 0.25, 0.9504], ["Au", "4c", 0.1385, 0.25, 0.296], ["S", "4c", 0.2639, 0.25, 0.5443]]}}, "values": {"formation_energy_eV_per_atom": -0.843, "energy_above_hull_meV_per_atom": 53, "cohesive_energy_eV_per_atom": 2.69, "band_gap_eV": 1.76, "gap_is_direct": true, "least_direct_gap_eV": 1.76, "density_g_per_cm3": 4.95, "volume_Å3_per_atom": 42.12, "magnetic_order": "none", "formation_energy_with_spin_orbit_eV_per_atom": -0.818, "band_gap_with_spin_orbit_eV": 1.7, "least_direct_gap_with_spin_orbit_eV": 1.7, "dimensions_of_bonding": 3, "is_polar": false, "nearest_neighbours_Å": {"Cs–S": 3.25, "Cs–Au": 3.6}, "neighbours": {"Cs1": "3 S (2 at 3.38 and 1 at 3.49 Å) and 2 Au at 3.74 and 3.86 Å [CsS₃, with angles of 97 and 102°]", "Cs2": "1 S at 3.25 Å and 4 Au (2 at 3.60 and 2 at 3.61 Å)", "Cs3": "3 S (2 at 3.41 and 1 at 3.53 Å) and 2 Au at 3.81 Å [CsS₃, with angles of 101 and 110°]", "Au": "8 Cs at 3.60 to 3.86 Å", "S": "7 Cs at 3.25 to 3.53 Å"}, "shortest_distances_of_other_pairs_Å": {"Cs–Cs": 3.97}, "lowest_mixture_of_other_formulas": [{"formula": "Cs2S", "space_group": "Pnma", "share_of_atoms": 0.6, "formation_energy_eV_per_atom": -1.279, "structure_is_from": "the Materials Project"}, {"formula": "CsAu", "space_group": "Cmcm", "share_of_atoms": 0.4, "formation_energy_eV_per_atom": -0.321, "structure_is_from": "Alexandria"}], "energy_above_that_mixture_meV_per_atom": 53}, "notes_on_the_results": {"notes": ["DFT reaches this structure both by itself and after a learned potential has taken the relaxation's first steps. No distortion of lower symmetry was looked for, except any that an order of spins or orbitals brings, so the crystal may be unstable against one.", "The CsAu in the mixture lies 4 meV per atom below a measured form, which is in space group Pm-3m (COD 1517937).", "No moments survive from a start with parallel spins.", "The band gap is direct, at the zone-boundary point k = (0, 0.5, 0.5). Here k is in the reciprocal axes of the conventional cell."], "on_the_method": {"known_error": "On compounds with a large volume per atom in our tests, it missed measured formation enthalpies by 0.06 eV per atom and volumes by 1.7% on average. Its competing phases and elements may have used any of our builds. Put on one zero, their energies agreed within 0.13 meV per atom in nine of ten, but about one magnetic run in fifty ended in another state."}}, "run_times": {"relaxation_and_ground_state": ["The learned potential PET-MAD, first guess at the structure, which DFT may not use (20 atoms): 15 s on 4 vCPUs (Intel Xeon).", "Our DFT code, r²SCAN+rVV10 single point, 3 runs (20 atoms): from 17 s (8 k-points) to 37 s (12 k-points, spin-polarised) on 4 vCPUs (Intel Xeon), summing to 89 s.", "Our DFT code, r²SCAN+rVV10 relaxation, 4 runs (20 atoms): from 8 s (8 k-points, 2 steps) to 26 s (12 k-points, 7 steps) on 16 vCPUs (Intel Xeon), summing to 79 s.", "Our DFT code, r²SCAN+rVV10 single point with band energies, 2 runs (20 atoms, 12 k-points): 9 s (bands at 22 k-points) and 16 s (bands at 9 k-points) on 16 vCPUs.", "Our DFT code, r²SCAN+rVV10+SOC single point with band energies (20 atoms, 8 k-points, bands at 12 k-points): 37 s on 16 vCPUs (Intel Xeon).", "Together these used 45 vCPU-minutes."]}}